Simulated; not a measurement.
{"formula": "KIn(TeO3)2", "space_group": "Pnma", "property": "the gap in a hybrid made for molecules, with unscreened exchange at long range", "method": {"name": "a long-range corrected hybrid, starting from the crystal as relaxed in r²SCAN", "program": "dft", "settings": {"hybrid": "CAM-B3LYP"}, "run_in": "CAM-B3LYP", "as_run": ["The DFT code calculated the crystal as relaxed in r²SCAN, with no atom moved, in CAM-B3LYP, which has 19% exact exchange at short range and 65% at long range, with parameters fitted to molecules."], "in_general": "CAM-B3LYP (Yanai et al., 2004) and LC-ωPBE (Vydrov and Scuseria, 2006) lack a crystal's screening. Spin–orbit coupling and zero-point motion are left out. Allowing for those, in our tests CAM-B3LYP's gaps were 1 to 3 eV too wide in semiconductors and main-group oxides, and LC-ωPBE's 4 to 5, reaching 5 and 7 with partly filled d shells. CAM-B3LYP was within about 1 eV in alkali halides and alkaline-earth fluorides. The DFT code gives the levels and the moments. Our own scripts find the band edges, taking levels between the k-mesh's points from a like hybrid of shorter range."}, "notes": ["The DFT code calculated the crystal as relaxed in r²SCAN, with no atom moved, in CAM-B3LYP, which has 19% exact exchange at short range and 65% at long range, with parameters fitted to molecules."], "structure": {"cell": {"a": 13.387, "b": 5.852, "c": 8.313}, "sites": [["K", "4c", 0.129, 0.25, 0.0024], ["In", "4c", 0.4064, 0.25, 0.7891], ["Te", "4c", 0.1978, 0.25, 0.5122], ["Te", "4c", 0.4255, 0.25, 0.2137], ["O", "4c", 0.3363, 0.25, 0.5531], ["O", "4c", 0.4878, 0.25, 0.012], ["O", "8d", 0.0051, 0.5078, 0.8064], ["O", "8d", 0.2023, 0.005, 0.3676]], "relaxed_in": "r²SCAN", "starting_structure": "a measured one from the Crystallography Open Database"}, "values": {"band_gap_by_CAM-B3LYP_in_eV": 7.1}, "notes_on_the_results": {"notes": ["Band gap (CAM-B3LYP): 7.10 eV, direct, at Γ. r²SCAN's own gap is 3.35 eV, and direct."]}, "run_times": {"this_calculation": ["CAM-B3LYP single point (40 atoms, 18 k-points): 2.8 min on 32 vCPUs (AMD EPYC).", "The DFT code, double-range-separated hybrid single point with band energies (40 atoms, 18 k-points, bands at 6 k-points): 4.5 min on 32 vCPUs (AMD EPYC).", "Together these used 3.9 vCPU-hours."]}}